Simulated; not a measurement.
{"formula": "Ti4Zn3Al", "space_group": "Pmmm", "property": "Bader charges", "method": {"name": "r²SCAN, with Bader's analysis of the density", "program": "our DFT code", "known_error": "In our tests on over 100 crystals, our DFT code's and VASP's mean charges of an element differed by 0.01 e in the median, and by about 0.3 e at most, in perchlorates, where our DFT code's match a calculation with all the electrons."}, "notes": ["Sites are numbered by element in the order of the structure's list, and are given only where an element's atoms differ by 0.05 e or more.", "A Bader charge is not an oxidation state: in a salt it's usually smaller, and in an alloy it also counts how the atoms share the space.", "Our own script averages the atoms' charges, and gives any maximum of the density on a bond between two like atoms of a non-metal or metalloid to those atoms.", "Electrons between the atoms, as in an electride, count as an atom's unless the density has a maximum there.", "The remaining notes are on the crystal's structure and ground state.", "r²SCAN can give a metal moments that are too large, or that the real one lacks, and can choose the wrong order."], "values": {"mean_charges_e": {"Ti": 0.95, "Zn": -1.08, "Al": -0.58}, "charges_of_unlike_sites_e": {"Ti1": 0.97, "Ti2": 0.92, "Ti3": 0.95, "Zn1": -0.97, "Zn2": -1.13}, "mean_basin_volumes_Å3": {"Ti": 12.4, "Zn": 18.9, "Al": 18.2}}, "structure": {"cell": {"a": 3.967, "b": 3.959, "c": 7.927}, "sites": [["Ti", "1a", 0, 0, 0], ["Ti", "1c", 0, 0, 0.5], ["Ti", "2r", 0, 0.5, 0.2468], ["Zn", "1f", 0.5, 0.5, 0], ["Zn", "2s", 0.5, 0, 0.2505], ["Al", "1h", 0.5, 0.5, 0.5]], "relaxed_in": "r²SCAN", "starting_structure": "a calculated one from the Alexandria database"}, "ground_state": {"method": "r²SCAN", "program": "our DFT code", "energy_above_hull_meV_per_atom": 0, "magnetic_order": "antiferromagnetic"}, "run_times": {"this_property": ["Our DFT code, r²SCAN single point with Bader charges (16 atoms, 480 k-points, spin-polarised): 48 s on 16 vCPUs (AMD EPYC)."]}}